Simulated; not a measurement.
{"formula": "Ca3Ta2O8", "space_group": "C2/c", "property": "large polarons", "method": {"name": "r²SCAN, by Fröhlich's model and Feynman's solution of it, from the band masses, the Born charges and the vibrations at Γ", "program": "dft", "known_error": "In our tests on six simple semiconductors and halides, the electrons' coupling lay within 20% of the value that follows from measurements in five (listed by Devreese, arXiv:cond-mat/0004497) and was half of it in CuCl (whose measured phonon we took from memory), and holes, edges of d or f bands and compounds of Pb, Bi or Po weren't tested."}, "notes": ["Spin–orbit coupling is left out. Where an edge is made of the levels of Ta, other than s levels, it can change that carrier's mass severalfold, and the other values change with the mass.", "Masses are in electron masses, at the polar phonons' energy from each band edge, and α is the Fröhlich coupling. The model leaves out short-range forces, which can trap a carrier whatever its α.", "Here k is in the reciprocal vectors of the cell that is given.", "The remaining notes are on the crystal's structure and ground state.", "In a wide-gap oxide of Ti, V, Nb, Ta, Mo or W, the gap in r²SCAN is typically 0 to 15% below the measured edge of absorption, by our tests."], "caution": "The crystal's structure or ground state is in some doubt; see the notes after the results.", "values": {"electron_frohlich_coupling": 6.09, "electron_polaron_binding_meV": null, "electron_polaron_mass_m_e": null, "hole_frohlich_coupling": 6.8, "hole_polaron_binding_meV": null, "hole_polaron_mass_m_e": null, "mean_longitudinal_polar_phonon_meV": 71}, "structure": {"cell": {"a": 9.974, "b": 8.774, "c": 9.088, "beta": 113.41}, "sites": [["Ca", "4e", 0, 0.2223, 0.25], ["Ca", "8f", 0.1695, 0.0663, 0.0018], ["Ta", "8f", 0.0764, 0.3576, 0.6214], ["O", "8f", 0.023, 0.4199, 0.1122], ["O", "8f", 0.0602, 0.1583, 0.5293], ["O", "8f", 0.1228, 0.3117, 0.8566], ["O", "8f", 0.2227, 0.0955, 0.3169]], "relaxed_in": "r²SCAN", "starting_structure": "a calculated one from the Alexandria database"}, "ground_state": {"method": "r²SCAN", "program": "dft", "energy_above_hull_meV_per_atom": 58, "magnetic_order": "none"}, "notes_on_the_results": {"notes": ["ε∞ is 3.59 and ε₀ is 11.7, and 1/ε∞ − 1/ε₀, as a mean over directions, is 0.193. The longitudinal polar modes that screen most lie between 38 and 96 meV.", "Electrons, at the zone-boundary point k = (0.5, 0.5, 0): the conductivity mass is 5.8, and α uses ⟨√m⟩² = 4.9. Summed over the polar modes, α is 6.09, and with a mean phonon of 71 meV the length √(ħ/2mω) is 3.3 Å. The polaron is bound by 481 meV, and its mass is 52. With the band's anisotropy, the coupling adds to the polaron's mass, to first order, as α = 6.83 would in a round band. By direction and band, the masses run from about 3.2 to 17 or more, so one mass stands for them only roughly. The polaron's binding and mass count as no value, since so strongly coupled a carrier may well trap itself and hop, which a large polaron's model doesn't describe. Many carriers would lie further from the edge than the band was followed, so the conductivity mass and the polaron's mass are rough.", "Holes, at Γ: the conductivity mass is 3.5, and α uses ⟨√m⟩² = 6.4. Summed over the polar modes, α is 6.80, and with a mean phonon of 71 meV the length √(ħ/2mω) is 2.9 Å. The polaron is bound by 558 meV, and its mass is 180. With the band's anisotropy, the coupling adds to the polaron's mass, to first order, as α = 12.49 would in a round band. By direction and band, the masses run from about 0.94 to 55 or more, so one mass stands for them only roughly. The polaron's binding and mass count as no value, since so strongly coupled a carrier may well trap itself and hop, which a large polaron's model doesn't describe. Many carriers would lie further from the edge than the band was followed, so the conductivity mass and the polaron's mass are rough. At the zone-boundary point k = (0.5, 0.5, 0) the valence bands are within 0.04 eV of this edge, which a parabola with that conductivity mass wouldn't be, so the holes' values are rough.", "Each band within 0.12 eV of an edge is calculated out to 0.4 Å⁻¹ from it, and interpolated smoothly between the calculated directions. The conductivity mass is from the carriers' mean squared speed in those bands, by Boltzmann's weights. Their kT is set to two fifths of the phonons' energy, so that a parabolic band's current would be carried at that energy.", "For the coupling and the range of masses, a band is taken as a parabola in each direction, which understates α and the polaron's mass where it flattens further out. Where it doesn't reach the phonons' energy, the parabola is fitted where it comes nearest to that, and is rough. In the coupling, a split-off band counts by its Boltzmann factor at 300 K, or is left out if it's over 0.04 eV away and flat in some direction. A polaron's mass is the conductivity mass times the factor that Feynman's whole solution gives for the ellipsoid that best fits its band.", "The remaining notes are on the crystal's structure and ground state.", "Another structure of this formula, one from the Materials Project in space group I4_1/a, lies 33 meV per atom below the crystal."]}, "run_times": {"this_property": ["r²SCAN DFPT Γ-point phonons, permittivity and Born charges with their ground state (26 atoms, 32 k-points, further k-points of its own for the field's response): 66 s on 16 vCPUs (AMD EPYC).", "r²SCAN single point with band energies, 4 runs (26 atoms, 32 k-points): from 10 s (bands at 15 k-points) to 37 s (bands at 189 k-points) on 16 vCPUs (AMD EPYC), summing to 78 s.", "Together these used 38 vCPU-minutes."]}}